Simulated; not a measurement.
{"formula": "GdOS", "space_group": "Cmce", "property": "Bader charges", "method": {"name": "r²SCAN, with Bader's analysis of the density", "program": "our DFT code", "known_error": "In our tests on over 100 crystals, our DFT code's and VASP's mean charges of an element differed by 0.01 e in the median, and by about 0.3 e at most, in perchlorates, where our DFT code's match a calculation with all the electrons."}, "notes": ["A Bader charge is not an oxidation state: in a salt it's usually smaller, and in an alloy it also counts how the atoms share the space.", "Our own script averages the atoms' charges, and gives any maximum of the density on a bond between two like atoms of a non-metal or metalloid to those atoms.", "The remaining notes are on the crystal's structure and ground state.", "The gap in r²SCAN is typically 20 to 30% too narrow, by our tests.", "r²SCAN can choose the wrong magnetic order, or give one to a crystal that really has none."], "values": {"mean_charges_e": {"Gd": 2.08, "O": -1.37, "S": -0.71}, "mean_basin_volumes_Å3": {"Gd": 15.2, "O": 13.9, "S": 22.6}}, "structure": {"cell": {"a": 12.595, "b": 5.73, "c": 5.719}, "sites": [["Gd", "8d", 0.1628, 0, 0], ["O", "8e", 0.25, 0.2425, 0.25], ["S", "8f", 0, 0.1288, 0.6295]], "relaxed_in": "r²SCAN", "starting_structure": "a calculated one from the Alexandria database"}, "ground_state": {"method": "r²SCAN", "program": "our DFT code", "energy_above_hull_meV_per_atom": 23, "magnetic_order": "antiferromagnetic"}, "run_times": {"this_property": ["Our DFT code, r²SCAN single point with Bader charges (12 atoms, 200 k-points, spin-polarised): 2.6 min on 4 vCPUs (Intel Xeon)."]}}